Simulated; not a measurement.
{"formula": "CsLaTiO4", "space_group": "P2_1/m", "property": "refractive index and optical absorption", "method": {"name": "r²SCAN by independent particles, moved to HSE06's gap, without excitons, local fields, phonons or spin–orbit coupling", "program": "dft", "known_error": "In our tests on 54 crystals with direct gaps over 1.2 eV, it missed the refractive index measured below the gap by 3% on average, while Abbe numbers were about a quarter too high, and absorption near the edge was often only half the measured."}, "notes": ["r²SCAN misplaces the f levels of La, so the transitions from or to them are unreliable.", "The onsets share the error of HSE06's gap. In our tests on 35 oxides of early transition metals to which it gave over 4 eV, HSE06's gap was always wider than the measured one, mostly an edge of absorption, by 1.0 eV on average.", "The remaining notes are on the crystal's structure and ground state.", "In a wide-gap oxide of Ti, V, Nb, Ta, Mo or W, the gap in r²SCAN is typically 0 to 15% below the measured edge of absorption, by our tests."], "values": {"refractive_index_at_long_wavelengths": 1.8, "electronic_permittivity": 3.24, "refractive_index_at_589_nm": 1.83, "refractive_index_at_589_nm_by_polarisation": {"along b": 1.79, "nearly perpendicular to the ab plane": 1.81, "at 5° from a": 1.9}, "birefringence_at_long_wavelengths": 0.101, "birefringence_at_589_nm": 0.109, "abbe_number": 37, "onset_of_direct_absorption_at_1_per_μm_eV": 5.86, "onset_above_band_gap_eV": 0.08, "onset_of_direct_absorption_at_10_per_μm_eV": 6.11, "direct_absorption_at_589_nm_per_μm": 0, "efficiency_of_an_ideal_solar_cell_0.5_μm_thick_by_direct_absorption_percent": 0.0}, "structure": {"cell": {"a": 6.195, "b": 6.121, "c": 8.073, "beta": 107.85}, "sites": [["Cs", "2e", 0.1973, 0.25, 0.4292], ["La", "2e", 0.2907, 0.25, 0.951], ["Ti", "2e", 0.7531, 0.25, 0.8429], ["O", "2e", 0.9408, 0.25, 0.7092], ["O", "2e", 0.9552, 0.25, 0.0537], ["O", "4f", 0.4441, 0.5221, 0.168]], "relaxed_in": "r²SCAN", "starting_structure": "a calculated one from the Alexandria database"}, "ground_state": {"method": "r²SCAN", "program": "dft", "energy_above_hull_meV_per_atom": 76, "magnetic_order": "none"}, "notes_on_the_results": {"notes": ["Every transition is moved up by 0.92 eV, which makes the least direct gap 5.81 eV, as in HSE06. The band gap in HSE06 is 5.77 eV, and without phonons nothing is absorbed between the two.", "The transition across r²SCAN's least direct gap, at Γ, is weak: its Kane energy 2|p|²/m is 0.67 eV, as a mean over polarisations. The first transition at that point whose mean Kane energy is 1 eV or more lies 0.50 eV higher.", "Some polarisation reaches 1 per μm at 5.81 eV, and at 6.12 eV all of them do, a spread of 0.31 eV. The first polarisation lies along b and the last at 11° from c, 90° apart.", "Up to 13 eV, the mean ε₂, smoothed by 0.1 eV, has peaks of 3.4 at 6.9 eV, 4.7 at 7.8 eV and 4.7 at 8.5 eV."]}, "run_times": {"this_property": ["HSE06 single point with band energies (14 atoms, 3×3×3 k-mesh, bands at 9 k-points): 22 s on 16 vCPUs (Intel Xeon).", "r²SCAN single point with independent-particle optics (14 atoms, 60 k-points, 30-point k-mesh for the optics, 146 bands, k·p interpolation between the k-points): 87 s on 4 vCPUs (Intel Xeon).", "r²SCAN single point with independent-particle optics (14 atoms, 60 k-points, 1 k-point for the optics, 67 empty bands): 33 s on 4 vCPUs (Intel Xeon).", "Together these used 14 vCPU-minutes."]}}